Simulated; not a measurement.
{"formula": "CrSn2F11", "space_group": "Iba2", "property": "refractive index and optical absorption", "method": {"name": "r²SCAN+U by independent particles, moved to HSE06's gap, without excitons, local fields, phonons or spin–orbit coupling", "program": "dft", "known_error": "We have no test on magnets, and in our tests on 54 other crystals with direct gaps over 1.2 eV, it missed the refractive index measured below the gap by 3% on average."}, "notes": ["In a magnet one shift for all transitions is crude, and those within an ion's own shell, which colour many such crystals, are missing.", "The onsets share the error of HSE06's gap. In our tests on 44 magnetic insulators of 3d metals, HSE06 missed the measured gap, mostly an edge of absorption, by 0.7 eV on average, and was usually too wide.", "The remaining notes are on the crystal's structure and ground state.", "In our tests on five chlorides and bromides, the gap in r²SCAN with a U was up to 1.5 eV too narrow. We have tested no fluoride, whose gap may be several eV too narrow.", "r²SCAN+U can choose the wrong magnetic order, or give one to a crystal that really has none."], "caution": "The crystal's structure or ground state is in some doubt; see the notes after the results.", "structure": {"cell": {"a": 7.699, "b": 8.966, "c": 9.552}, "sites": [["Cr", "4a", 0, 0, 0], ["Sn", "8c", 0.1265, 0.3143, 0.2291], ["F", "4b", 0, 0.5, 0.1473], ["F", "8c", 0.0936, 0.1174, 0.3483], ["F", "8c", 0.0971, 0.2028, 0.052], ["F", "8c", 0.1361, 0.2883, 0.7578], ["F", "8c", 0.161, 0.4191, 0.3985], ["F", "8c", 0.1822, 0.0633, 0.6221]], "relaxed_in": "r²SCAN+U (U = 1 eV on Cr)", "starting_structure": "a calculated one from the Alexandria database"}, "values": {"refractive_index_at_long_wavelengths": 1.56, "electronic_permittivity": 2.45, "refractive_index_at_589_nm": 1.58, "refractive_index_at_589_nm_by_polarisation": {"along a": 1.57, "along b": 1.58, "along c": 1.59}, "birefringence_at_long_wavelengths": 0.02, "birefringence_at_589_nm": 0.021, "abbe_number": 57, "onset_of_direct_absorption_at_1_per_μm_eV": 4.52, "onset_above_band_gap_eV": 0.2, "onset_of_direct_absorption_at_10_per_μm_eV": 6.91, "direct_absorption_at_589_nm_per_μm": 0, "efficiency_of_an_ideal_solar_cell_0.5_μm_thick_by_direct_absorption_percent": 0.0}, "ground_state": {"method": "r²SCAN+U", "program": "dft", "energy_above_hull_meV_per_atom": 89, "magnetic_order": "ferromagnetic", "kind_of_order_is_decided_in_this_method": false}, "notes_on_the_results": {"notes": ["Every transition is moved up by 1.70 eV, which makes the least direct gap 4.32 eV, as in HSE06. That is also its band gap.", "The transition across r²SCAN+U's least direct gap, at Γ, is weak: its Kane energy 2|p|²/m is 0.03 eV, as a mean over polarisations (0.00 along a, 0.08 along b and 0.00 along c). The first transition at that point whose mean Kane energy is 1 eV or more lies 2.31 eV higher.", "Some polarisation reaches 1 per μm at 4.38 eV, and each has done so by 4.66 eV. But they don't all reach it at once until 4.98 eV. By axis, it is first reached at 4.65 eV along a, 4.38 eV along b and 4.62 eV along c.", "Up to 11 eV, the mean ε₂, smoothed by 0.1 eV, has a peak of 2.0 at 9.3 eV.", "The remaining notes are on the crystal's structure and ground state.", "The crystal's relaxation moved far from the starting structure.", "The crystal's relaxation began in space group Ibam with 28 atoms in the primitive cell, and didn't keep that symmetry.", "The magnetic order is undecided, since the lowest states are too close to rank with confidence.", "The gap depends on the order: in r²SCAN+U and on the same k-points, another state, with opposed spins and no net moment, has a gap that is 0.13 eV wider."]}, "run_times": {"this_property": ["HSE06 single point with band energies (28 atoms, 3×3×3 k-mesh, bands at 5 k-points, spin-polarised): 1.8 min on 16 vCPUs (AMD EPYC).", "r²SCAN+U single point with independent-particle optics (28 atoms, 128 k-points, 208 bands, k·p interpolation between the k-points, spin-polarised): 87 s on 16 vCPUs (AMD EPYC).", "r²SCAN+U single point with independent-particle optics (28 atoms, 128 k-points, 1 k-point for the optics, 52 empty bands, spin-polarised): 78 s on 16 vCPUs (AMD EPYC).", "Together these used 73 vCPU-minutes."]}}